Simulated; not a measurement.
{"formula": "YTiFe4", "space_group": "F-43m", "property": "orbital make-up of the electronic states", "method": {"name": "r²SCAN, with Löwdin's projections of the states", "program": "our DFT code", "known_error": "In our tests on 61 crystals, our DFT code and VASP agreed within 0.05 eV on a centre and 1 point on a share nine times in ten, but another choice of orbitals often changes a share by 10 to 60% of itself, and typically moves a centre by 0.1 eV, or by 0.3 for an early metal's d and 0.7 for a metal's p."}, "notes": ["Our DFT code projects the states on free atoms' orbitals, made orthogonal by Löwdin's method, and our own script averages over energy, so counts and shares are approximate.", "A shell's centre is the mean energy of the middle 80% of its filled states, over all its element's atoms, and its marks are the means around their 10% and 90% points. Its count includes its share of the bonds, so a formally empty shell has one too.", "Energies are from the Fermi level, and states are counted down to −12 eV, or −17 for Y 4d and Ti 3d. A shell may have gaps between its marks, so its centre is a mean and needn't be a level. Weight in a distant band can pull a mark far out, and the centre too.", "Densities of states are of both spins, and are converged to about 5%, except beside narrow peaks and in dips. Those at the Fermi level are averaged over about 0.1 eV, so beside a steep edge they take in its tail.", "The rest of the states lies in shells that aren't named, such as most elements' outer s, or in no orbital, as between the atoms. Most metals' empty p shells aren't projected on, so their neighbours' counts and shares take in part of that weight.", "The d shell of Y is wide enough to take in part of the neighbours' states, so its weight in the filled states and at the Fermi level can be too high.", "The remaining notes are on the crystal's structure and ground state.", "r²SCAN puts the magnetic metals Cr, Fe and Co too low in energy beside many of their compounds, so one that has been made can seem unstable, most of all where that element is among its competing phases.", "r²SCAN can give a metal moments that are too large, or that the real one lacks, and can choose the wrong order."], "structure": {"cell": {"a": 7.125}, "sites": [["Y", "4a", 0, 0, 0], ["Ti", "4c", 0.25, 0.25, 0.25], ["Fe", "16e", 0.6248, 0.6248, 0.6248]], "relaxed_in": "r²SCAN", "starting_structure": "a calculated one from the Alexandria database"}, "values": {"filled_shells": {"Y 4d": {"electrons_per_atom": 2.5, "centre_eV": -2.29, "lower_mark_eV": -4.4, "upper_mark_eV": -0.7}, "Ti 3d": {"electrons_per_atom": 2.8, "centre_eV": -1.65, "lower_mark_eV": -3.6, "upper_mark_eV": -0.7}, "Fe 3d": {"electrons_per_atom": 6.7, "centre_eV": -2.47, "lower_mark_eV": -4.1, "upper_mark_eV": -0.9}}, "states_at_the_fermi_level_per_eV_per_atom": 0.36, "mean_states_per_eV_per_atom_in_ranges_from_the_fermi_level": {"−1.5 to 0 eV": 1.24, "−0.3 to 0 eV": 0.23, "0 to 0.3 eV": 0.46, "0 to 1.5 eV": 0.89}, "shares_at_the_fermi_level_percent": {"Fe 3d": 57, "Ti 3d": 12, "Y 4d": 10, "the rest": 21}, "states_at_the_fermi_level_per_eV_per_atom_of_its_element": {"Y 4d": 0.22, "Ti 3d": 0.26, "Fe 3d": 0.31}}, "ground_state": {"method": "r²SCAN", "program": "our DFT code", "energy_above_hull_meV_per_atom": 37, "magnetic_order": "ferrimagnetic"}, "notes_on_the_results": {"notes": ["Within 1.5 eV of the Fermi level the density of states, per eV and atom and averaged over about 0.1 eV, is highest (2.42) at −1.00 eV. It stays above half of that from −1.28 to −0.53 eV. Within 1.5 eV of the Fermi level it is lowest (0.19) at −0.20 eV."]}, "run_times": {"this_property": ["Our DFT code, r²SCAN single point with density of states (6 atoms, 9×9×9 k-mesh, 16×16×16 k-mesh for the density of states, spin-polarised): 61 s on 4 vCPUs (AMD EPYC)."]}}